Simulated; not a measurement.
{"formula": "MgBeSn2P4", "space_group": "I-4", "property": "point defect", "of": {"defect": "Sn vacancy", "site": ["Sn", "2d", 0, 0.5, 0.75]}, "method": {"name": "HSE06 supercell at one k-point, with the atoms held where r²SCAN left them after a search in PBEsol, and corrected for its size", "program": "VASP 6.6.1, with our DFT code for the band gap and the permittivities, and pydefect 0.10.1 for the correction", "known_error": "This sort of defect wasn't checked systematically, but donors' levels deeper than 0.1 eV were 0.3 eV from measured ones on average, and anion vacancies' 0.5 eV."}, "notes": ["The remaining notes are on the crystal's structure and ground state.", "The gap in r²SCAN is typically 20 to 30% too narrow, by our tests."], "caution": "Some of these results are doubtful; see the notes after them.", "values": {"host_band_gap_eV": 1.88, "stable_charges": [2, 0], "further_charges_may_be_stable": true, "transition_levels": [{"charges": "+2/0", "above_valence_band_eV": 0.25, "below_conduction_band_eV": 1.62}]}, "structure": {"cell": {"a": 5.613, "c": 11.34}, "sites": [["Mg", "2a", 0, 0, 0], ["Be", "2c", 0, 0.5, 0.25], ["Sn", "2b", 0, 0, 0.5], ["Sn", "2d", 0, 0.5, 0.75], ["P", "8g", 0.2251, 0.2739, 0.1346]], "relaxed_in": "r²SCAN", "starting_structure": "a calculated one from the Open Quantum Materials Database"}, "ground_state": {"method": "r²SCAN", "program": "our DFT code", "energy_above_hull_meV_per_atom": 30, "magnetic_order": "none"}, "notes_on_the_results": {"notes": ["Charges from +4 to −4 were calculated, in a supercell of 48 atoms whose images lie 10.5 Å apart. There, at one mean-value k-point, away from Γ, VASP relaxed 51 defect structures with PBEsol, and then, with r²SCAN, the best at each charge that the defect held. A relaxation stops, often at its first step in the second functional, once it is predicted to gain under 4 meV more in the first or 8 meV in the second, and that gain is counted. One that runs out of steps may have up to 50 meV left. The size correction (after Kumagai and Oba) uses a static permittivity of 11.4 to 11.7 by axis. Of two sites it is on the one that is lowest at a charge of −4, by 0.47 eV in PBEsol. Its other charges were started only there, and on another site its levels may differ.", "VASP then ran HSE06 on four of the defect's structures and on the perfect cell, with the atoms held. Those are the states that were stable in r²SCAN or might become so, and the hybrid hasn't tested any other charge. The valence-band top is the perfect cell's highest level, moved by r²SCAN's step from its k-point to the true top, and the gap of 1.9 eV is HSE06's by our DFT code. These values leave out spin–orbit coupling, which narrows the ground state's gap by 0.02 eV.", "As the Fermi level rises through the gap, the defect's charge goes from +2 to 0. (+2/0) lies 0.25 eV above the valence-band top and 1.62 eV below the conduction-band bottom. It takes more than one electron at once, but there the charge +1 lies 0.03 eV higher, so near that a negative U isn't shown. No negative state was found to be stable in the gap (though the crossing (0/−2) lies only 0.14 eV inside the conduction band).", "Counting from the valence-band top, the study from r²SCAN's energies, in the same gap, has (+2/+1) at 0.15 eV; (+1/0) at 0.23 eV.", "At a charge of 0, one P atom nearby moves 2.7 Å, into the empty site, and then has 3 P at 2.23 to 2.30 Å. At a charge of +2, one P atom nearby moves 2.6 Å, into the empty site, and then has 3 P at 2.23 to 2.28 Å.", "At a charge of −2 or above, the vacancy's holes can bond the anions around it in many ways. So further starting structures brought those anions together, or moved one towards the empty site. The most promising new structures, if any, were also relaxed in r²SCAN, and count where it finds them clearly lower. A still lower one isn't ruled out. That near the valence-band top, and at so high a charge, (+2/0) may not lie in the gap at all, given the error of the correction for the cell's size.", "At a charge of 0 and +2 it has in effect become P on Sn's site beside a vacancy of P. No barrier to that change was calculated, so a plain vacancy may persist, with other levels. Only the nearest neighbours are listed, so longer bonds may be left out.", "The study in r²SCAN has these doubts, which the hybrid hasn't tested. With the Fermi level at the conduction-band bottom, Mg on Sn's site and a distant vacancy of Mg together cost 1.7 eV less, so there this vacancy may turn into such a pair."]}, "run_times": {"this_property": ["Our DFT code, r²SCAN single point (8 atoms, 4×4×4 k-mesh): 4 s on 4 vCPUs (AMD EPYC).", "Our DFT code, HSE06 single point with band energies (8 atoms, 75 k-points, bands at 3 k-points): 85 s on 16 vCPUs (Intel Xeon).", "Our DFT code, r²SCAN single point with band energies (8 atoms, 5×5×5 k-mesh, bands at 4 k-points): 6 s on 4 vCPUs (Intel Xeon 6975P-C).", "Our DFT code, r²SCAN DFPT Γ-point phonons, permittivity and Born charges with their ground state (8 atoms, 75 k-points, further k-points of its own for the field's response): 62 s on 4 vCPUs (Intel Xeon Platinum 8488C).", "pydefect, finite-size charge corrections, 52 runs: 2 to 4 s each on 4 vCPUs, summing to 2.1 min.", "Its runs, timed or not, include those on the perfect crystal, and the semilocal search for the defect's structures."]}}